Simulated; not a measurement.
{"formula": "LaPt2In7", "space_group": "I4/mmm", "property": "surface energy and work function", "of": {"face": "(1 0 3)", "terminations": ["La, with In at 0.68 Å beneath it as cut", "In, with In at 0.30 Å, In at 0.60 Å and Pt at 1.18 Å beneath it as cut"]}, "method": {"name": "r²SCAN on a slab", "program": "dft", "known_error": "In our r²SCAN tests, work functions were 0.2 eV too low on average and up to 0.7 (37 faces of 16 crystals), and five elements' mean surface energies within 21% of measurement; compounds' are untested."}, "notes": ["The surface stress is rough: in our test on one face of a metal, it went from 0.8 to 1.9 N/m with the mesh and the thickness.", "The slab's two sides differ, so its energy and stress are their means, and any pair of numbers is in the order of the terminations.", "The slab is bare and stoichiometric. A learned potential (PET-OMat) chose its cut and starting positions, from which r²SCAN relaxed it, with its middle held. A reconstruction may have been missed, and no other thickness was tried.", "The values leave out spin–orbit coupling."], "values": {"mean_surface_energy_J_per_m2": 0.94, "work_function_eV": [3.09, 4.16], "mean_tensile_surface_stress_averaged_over_directions_N_per_m": 1.1, "outer_atoms_move_out_from_slab_middle_A": [{"La": -0.05}, {"In": 0.17}]}, "structure": {"cell": {"a": 4.661, "c": 21.851}, "sites": [["La", "2a", 0, 0, 0], ["Pt", "4e", 0, 0, 0.175], ["In", "2b", 0, 0, 0.5], ["In", "4d", 0, 0.5, 0.25], ["In", "8g", 0, 0.5, 0.1089]], "relaxed_in": "r²SCAN", "starting_structure": "a guess, made by putting other elements into another crystal's structure, and relaxing or resizing it with learned potentials", "slab": {"atoms": 30, "thickness_A": 11.8, "surface_cell": {"a": 4.66, "b": 13.18, "gamma": 100.2}}}, "ground_state": {"method": "r²SCAN", "program": "dft", "energy_above_hull_meV_per_atom": 0, "magnetic_order": "none"}, "notes_on_the_results": {"notes": ["The cut breaks 16.5 In–In (3.08 to 3.33 Å), 9.9 La–In (3.30 to 3.33 Å) and 6.6 Pt–In (2.74 to 2.85 Å) bonds per nm², for the two new faces together.", "Another cut of this face gives 0.93 J/m²."]}, "run_times": {"this_property": ["The learned potential PET-OMat, first guess at the structure, which DFT may not use (10 atoms): 8 s on 4 vCPUs (AMD EPYC).", "The learned potential PET-OMat, screening and relaxations of candidate slabs, 3 runs (at most 112 atoms): from 75 s (1 face) to 4.8 min (14 faces) on 16 vCPUs (AMD EPYC), summing to 7.3 min.", "r²SCAN relaxation in a fixed cell, 5 runs (cell with vacuum): from 38 s (20 atoms, 36 k-points, 4 steps) to 12 min (30 atoms, 32 k-points, 14 steps) on 16 vCPUs (Intel Xeon), summing to 30 min.", "r²SCAN single point, 10 runs: from 35 s (20 atoms, 81 k-points, cell with vacuum) to 4.1 min (60 atoms, 30 k-points, cell with vacuum) on 16 vCPUs (Intel Xeon), summing to 21 min.", "Together these used 16 vCPU-hours.", "These runs were for 5 cuts of its faces together."]}}